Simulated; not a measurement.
{"material": "Fm-3m TaC(100) on Fm-3m NbN(100)", "family": "joints between two conductors", "design": {"substrate": "NbN", "film": "TaC", "fit": 1}, "method": "One abrupt interface between two stoichiometric slabs in vacuum, at 0 K, with the film strained to the substrate. Each crystal was relaxed beforehand in r²SCAN+rVV10 in VASP. The learned potential PET-MAD ranked its faces and endings, and with D3 chose the arrangement, and but for a ferromagnet set the film's thinning and inner displacements and each slab's far face, which DFT holds as they are. r²SCAN+rVV10 in our DFT code (PAW, 480 eV, dipole correction) relaxed up to 6 Å on each side of the interface, and the same atoms of each slab alone, for up to three pairs of endings. The values are those of the pair with the highest work of separation less what its two cuts cost in the potential.", "check_against_measurements": {"summary": "The works were compared with published values for 30 pairs. The 6 pairs of solid elements, whose values rest on estimated surface energies, were 0.27 J/m² off (root mean square), but the 24 of a metal on a carbide, nitride or boride, mostly measured as liquid drops and then raised by 28% (the median by which the solid metals' calculated surface energies exceed their liquids' measured surface tensions), were 1.3 J/m² too high on average, and their differences hardly beat predicting none (1.15 against 1.26 J/m²). The work functions of 41 faces, nearly all of elements, were 0.31 eV off, and 0.11 eV too low on average. Works between other compounds, and the distance, are unchecked. About a fifth of the library was added after this comparison: most of its magnets, ordered alloys and semimetals, every crystal of over 24 atoms, and those with Pr, Nd or a noble gas.", "properties": {"work of separation": {"bar": "missed, with an error in a change of 1.18 J/m², against a bar of 0.45 and 1.44 for predicting no change", "least_change_taken_as_resolved": "1.45 J/m²"}, "contact potential": {"bar": "missed, with an error in a change of 0.41 eV, against a bar of 0.30 and 0.82 for predicting no change", "least_change_taken_as_resolved": "0.45 eV"}}}, "warnings": ["Nothing tests whether the two crystals would react, or whether this interface could be grown. Other faces, endings or oxygen contents can give very different values."], "substrate": {"formula": "NbN", "space_group": "Fm-3m", "lattice_lengths_A": [4.404, 4.404, 4.404], "face": "(100)", "cells_in_the_ending": 1, "outer_planes_before_relaxing": "NbN, NbN at 2.2 Å", "bare_work_function_eV": 3.28}, "film": {"formula": "TaC", "space_group": "Fm-3m", "lattice_lengths_A": [4.455, 4.455, 4.455], "face": "(100)", "cells_in_the_ending": 1, "outer_planes_before_relaxing": "TaC, TaC at 2.2 Å", "bare_work_function_eV": 3.62}, "fit": "1 cell of TaC(100) on 1 of NbN(100), with [01-1] along [011], in 9.7 Å² and 24 atoms; the film is strained by −1.1% and −1.1% in the plane and +0.5% along its normal", "values": {"work_of_separation_J_per_m2": 3.42, "shortest_distance_across_A": 2.2, "contact_potential_eV": 0.34}, "standard_errors": {}, "definitions": {"work_of_separation_J_per_m2": "The energy to part the interface into two relaxed slabs, with the film still strained.", "shortest_distance_across_A": "The shortest distance between an atom of the substrate and one of the film.", "contact_potential_eV": "The film's work function less the substrate's, on the bare faces that join."}, "search": ["the learned potential PET-MAD, with D3's dispersion, relaxed 32 placings, and has a work of separation of 3.23 J/m² for this one", "NbN ends, before relaxing and in one cell of its face, in NbN, NbN at 2.2 Å", "TaC ends, before relaxing and in one cell of its face, in TaC, TaC at 2.2 Å"], "other_endings": [], "bonding": "shortest distance across 2.20 Å (Ta–N, the film's atom first); contacts within 1.17 times their covalent radii and 0.7 Å of both atoms' shortest: Ta–N 10.3 per nm² at 2.20 Å, C–Nb 10.3 per nm² at 2.29 Å", "structure": {"cell_A": [[3.114, 0.0, 0.0], [0.0, 3.114, 0.0], [0.0, 0.0, 38.4]], "symbols": "Nb N Nb N Nb N Nb N Nb N Nb N Ta C Ta C Ta C Ta C Ta C Ta C", "substrate_atoms": 12, "positions_from_the_learned_potential_A": [[1.56, 1.56, 7.13], [0.01, 0.0, 6.85], [0.0, 0.0, 9.05], [1.56, 1.56, 9.24], [1.56, 1.56, 11.4], [0.0, -0.0, 11.4], [0.01, 2.8, 13.5], [1.57, 1.24, 13.69], [1.57, 1.3, 15.97], [0.01, 2.85, 15.71], [0.01, 2.81, 17.96], [1.57, 1.25, 18.18], [0.02, 2.81, 31.32], [1.57, 1.25, 31.55], [1.57, 1.25, 29.17], [0.01, 2.81, 29.25], [0.01, 2.81, 27.0], [1.57, 1.25, 27.0], [1.57, 1.25, 24.77], [0.01, 2.81, 24.76], [0.01, 2.81, 22.5], [1.57, 1.25, 22.56], [1.57, 1.25, 20.39], [0.01, 2.81, 20.26]], "relaxed_positions_A": [[1.56, 1.56, 7.13], [0.01, 0.0, 6.85], [0.0, 0.0, 9.05], [1.56, 1.56, 9.24], [1.56, 1.56, 11.4], [0.0, 0.0, 11.4], [0.11, 2.66, 13.46], [1.66, 1.15, 13.7], [1.62, 1.26, 15.91], [0.06, 2.81, 15.71], [0.1, 2.61, 17.96], [1.66, 1.05, 18.13], [0.1, 2.62, 31.29], [1.66, 1.06, 31.52], [1.65, 1.06, 29.15], [0.09, 2.62, 29.23], [0.09, 2.62, 26.97], [1.65, 1.06, 26.97], [1.65, 1.06, 24.7], [0.09, 2.62, 24.76], [0.1, 2.62, 22.53], [1.65, 1.06, 22.5], [1.65, 1.07, 20.34], [0.1, 2.63, 20.25]], "largest_force_eV_per_A": 0.077}, "run_times": ["structure search with the learned potential PET-MAD and D3 (24 atoms): 89 s on 16 vCPUs (AMD EPYC).", "r²SCAN+rVV10 relaxation of a slab in our DFT code, 3 runs (12 to 24 atoms): 30 to 135 s each on 16 vCPUs (AMD EPYC, Intel Xeon).", "r²SCAN+rVV10 single point of a slab in our DFT code, 3 runs (12 to 24 atoms): 8 to 34 s each on 16 vCPUs (AMD EPYC, Intel Xeon)."]}